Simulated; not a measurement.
{"formula": "Al4(P2S6)3", "space_group": "C2", "property": "point defect", "of": {"defect": "Al vacancy", "site": ["Al", "2a", 0, 0.3489, 0]}, "method": {"name": "HSE06 supercell at one k-point, with the atoms held where r²SCAN+rVV10 left them after a search in PBEsol, and corrected for its size", "program": "VASP 6.6.1, with our DFT code for the band gap and the permittivities, and pydefect 0.10.1 for the correction", "known_error": "This sort of defect wasn't checked systematically, but donors' levels deeper than 0.1 eV were 0.3 eV from measured ones on average, and anion vacancies' 0.5 eV."}, "notes": ["Charges from +3 to −3 were calculated, in a supercell of 56 atoms whose images lie 10.2 Å apart. There, at one mean-value k-point, away from Γ, VASP relaxed 22 defect structures with PBEsol, and then, with r²SCAN+rVV10, the best at each charge that the defect held. A relaxation stops, often at its first step in the second functional, once it is predicted to gain under 4 meV more in the first or 8 meV in the second, and that gain is counted. One that runs out of steps may have up to 50 meV left. The size correction (after Kumagai and Oba) uses a static permittivity of 4.6 to 11.2 by axis. Of three sites it is on the one that is lowest at a charge of +1, by 0.60 and 0.65 eV in PBEsol. Its other charges were started only there, and on another site its levels may differ.", "Each charge's spin was chosen at a k-point that splits degenerate levels, and in PBEsol unless another came close there, so a higher one may be the true one.", "The remaining notes are on the crystal's structure and ground state.", "The gap in r²SCAN+rVV10 is typically 20 to 30% too narrow, by our tests."], "caution": "Some of these results are doubtful; see the notes after them.", "structure": {"cell": {"a": 17.579, "b": 10.152, "c": 6.72, "beta": 106.93}, "sites": [["Al", "2a", 0, 0, 0], ["Al", "2a", 0, 0.3489, 0], ["Al", "4c", 0.1741, 0.5222, 0.0011], ["P", "4c", 0.015, 0.6827, 0.1686], ["P", "4c", 0.1462, 0.1757, 0.8327], ["P", "4c", 0.1881, 0.1874, 0.1693], ["S", "4c", 0.08, 0.8466, 0.2535], ["S", "4c", 0.0773, 0.0158, 0.7556], ["S", "4c", 0.0784, 0.1773, 0.2327], ["S", "4c", 0.0853, 0.5127, 0.2326], ["S", "4c", 0.087, 0.6712, 0.7557], ["S", "4c", 0.0859, 0.3555, 0.7675], ["S", "4c", 0.246, 0.3584, 0.2469], ["S", "4c", 0.2467, 0.1782, 0.7478], ["S", "4c", 0.2485, 0.5214, 0.7483]], "relaxed_in": "r²SCAN+rVV10", "starting_structure": "a calculated one from the Materials Project"}, "values": {"host_band_gap_eV": 3.21, "stable_charges": [0, -1, -2, -3], "further_charges_may_be_stable": true, "transition_levels": [{"charges": "0/-1", "above_valence_band_eV": 0.58, "below_conduction_band_eV": 2.62}, {"charges": "-1/-2", "above_valence_band_eV": 0.67, "below_conduction_band_eV": 2.54}, {"charges": "-2/-3", "above_valence_band_eV": 1.23, "below_conduction_band_eV": 1.97}]}, "ground_state": {"method": "r²SCAN+rVV10", "program": "our DFT code", "energy_above_hull_meV_per_atom": 0, "magnetic_order": "none"}, "notes_on_the_results": {"notes": ["VASP then ran HSE06 on five of the defect's structures and on the perfect cell, with the atoms held. Those are the states that were stable in r²SCAN or might become so, and the hybrid hasn't tested any other charge. The valence-band top is the perfect cell's highest level, moved by r²SCAN's step from its k-point to the true top, and the gap of 3.2 eV is HSE06's by our DFT code.", "As the Fermi level rises through the gap, the defect's charge seems to go from 0 to −1, then −2, then −3. (0/−1) lies 0.58 eV above the valence-band top and 2.62 eV below the conduction-band bottom. (−1/−2) lies 0.67 eV above the valence-band top and 2.54 eV below the conduction-band bottom. (−2/−3) lies 1.23 eV above the valence-band top and 1.97 eV below the conduction-band bottom. No positive state was found to be stable in the gap.", "Counting from the valence-band top, the study from r²SCAN+rVV10's energies, in the same gap, has (0/−1) shallow, about 0.22 eV from the valence-band top by a hydrogen-like model; (−1/−2) at 0.97 eV; (−2/−3) at 1.48 eV. Not all of that study's levels are settled.", "At a charge of 0, with three unpaired electrons, its 6 nearest S (at first 2.47 Å away) move about 0.15 Å outwards. At a charge of −1, its 6 nearest S (at first 2.47 Å away) move about 0.15 Å outwards. At a charge of −2, with one unpaired electron and 61% of the atoms' spin on six S, its 6 nearest S (at first 2.47 Å away) move about 0.15 Å outwards. At a charge of −3, its 6 nearest S (at first 2.47 Å away) move about 0.15 Å outwards.", "In HSE06 some of the charge is in a band at a charge of +1, so that state is left out.", "At a charge of 0 a carrier has a wide orbital, which in so small a cell gains up to 0.11 eV too much by exchange with itself, so it may be bound that much less.", "The study in r²SCAN has these doubts, which the hybrid hasn't tested. Two or more of the vacancy's holes can bond the anions around it in many ways, and the search began from few of those. In our tests on cations' vacancies a wider one lowered some states by over 1 eV, and changed the stable charges of 25 of 38, mostly by adding a positive one low in the gap. So at the charges that hold that many holes the energy may be too high, and a stable charge or a level may be missing or wrong. A separate search, for the crystal's doping limits, found this defect lower, with a formation energy at the valence-band top of 2.28 eV at a charge of +2, though perhaps on another site. So a stable charge or a level may be missing or wrong here.", "The charge −1 is stable by only 0.05 eV, which is within this method's error, so it may not be stable at all. HSE06 often makes so wide a gap too narrow, by a few tenths of an eV or, in the widest, by over 2 eV, so levels may lie further from one edge or both than is given, and one just inside the true gap may be missed."]}, "run_times": {"this_property": ["Our DFT code, r²SCAN single point (28 atoms, 24 k-points): 21 s on 4 vCPUs (AMD EPYC).", "Our DFT code, r²SCAN single point (28 atoms, 60 k-points): 12 s on 16 vCPUs (AMD EPYC).", "Our DFT code, r²SCAN single point with band energies, 3 runs (28 atoms): from 12 s (24 k-points, bands at 17 k-points) to 31 s (24 k-points, bands at 67 k-points) on 16 vCPUs (AMD EPYC), summing to 55 s.", "Our DFT code, HSE06 single point with band energies (28 atoms, 30 k-points, bands at 3 k-points): 3.5 min on 32 vCPUs (AMD EPYC).", "Our DFT code, r²SCAN DFPT Γ-point phonons, permittivity and Born charges with their ground state (28 atoms, 32 k-points, further k-points of its own for the field's response): 3.2 min on 16 vCPUs (AMD EPYC).", "pydefect, finite-size charge corrections, 28 runs: 2 to 5 s each on 4 vCPUs, summing to 60 s.", "Its runs, timed or not, include those on the perfect crystal, and the semilocal search for the defect's structures."]}}